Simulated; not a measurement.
{"formula": "AgIn2Sn", "space_group": "P4/mmm", "property": "electric field gradients and quadrupole couplings", "method": {"name": "r²SCAN", "program": "dft", "known_error": "In our tests on 74 crystals, 83 quadrupole couplings of various elements lay typically 10% from the measured ones, and within 25% four times in five, though small ones can be far off."}, "notes": ["The gradients are for atoms at rest. Vzz is the tensor's principal value of largest size. A coupling is the size of eQVzz/h, for the isotope's tabulated quadrupole moment Q (Stone, IAEA, INDC(NDS)-0833, 2021).", "Spin–orbit coupling is left out, which can move the gradients at and beside In and Sn. In our tests it moved some heavy elements' by next to nothing, and Bi's in Bi₂Se₃ by over half.", "The remaining notes are on the crystal's structure and ground state.", "r²SCAN puts grey tin, the reference for Sn, about 0.1 eV per atom too far below white tin, the metal (against the real difference in Mehl et al., arXiv:2010.07168). So a metal's formation energy can be about 0.1 eV too high for each Sn atom, as our fit to measured intermetallics also finds, with a wide scatter. That changes its energy above the hull only where elemental Sn is a competing phase."], "caution": "Some of these results are doubtful; see the notes after them.", "values": {"sites": {"Ag": {"Vzz_1e21_V_per_m2": 0.2, "asymmetry": 0.0}, "In": {"Vzz_1e21_V_per_m2": 0.78, "asymmetry": 0.0, "Vzz_axis": "along c", "isotope": "115In", "quadrupole_coupling_size_MHz": 14.5, "highest_NQR_line_MHz": 2.42}, "Sn": {"Vzz_1e21_V_per_m2": 4.75, "asymmetry": 0.0}}}, "structure": {"cell": {"a": 3.241, "c": 8.982}, "sites": [["Ag", "1a", 0, 0, 0], ["In", "2h", 0.5, 0.5, 0.2183], ["Sn", "1b", 0, 0, 0.5]], "relaxed_in": "r²SCAN", "starting_structure": "a calculated one from the Alexandria database"}, "ground_state": {"method": "r²SCAN", "program": "dft", "energy_above_hull_meV_per_atom": 120, "magnetic_order": "none"}, "notes_on_the_results": {"notes": ["By Löwdin's projections, In's p orbital along the axis of Vzz holds 0.67 electrons, and the two across it 0.66 each on average. These counts move charge from anions to cations, so they compare only between sites with like neighbours, and to about 0.03 electron. In our tests an imbalance of under 0.2 electron followed the gradient poorly.", "At Ag and Sn, a coarser mesh of k-points may change the gradient by up to a quarter, or by 0.04 × 10²¹ V/m² where it is small."]}, "run_times": {"this_property": ["r²SCAN single point with electric field gradients (4 atoms, 10,368 k-points): 15 s on 16 vCPUs (AMD EPYC).", "r²SCAN single point with electric field gradients (4 atoms, 4,056 k-points): 25 s on 4 vCPUs (AMD EPYC).", "r²SCAN single point (4 atoms, 2,250 k-points): 21 s on 4 vCPUs (AMD EPYC).", "Together these used 7.1 vCPU-minutes."]}}